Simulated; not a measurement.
{"material": "amorphous La₂Hf₂O₇", "nominal_atomic_percent": {"Hf": 18.18, "La": 18.18, "O": 63.64}, "how_its_cells_were_made": "The learned potential PET-MAD-S 1.6 cooled 6 melts of about 99 atoms (starting temperature 4400 to 4500 K) at 96 to 300 K/ps, with its pressure corrected to DFT's, to 45% of their starting temperature, and then to 300 K in a few ps. VASP, in r²SCAN+rVV10 without spin, then relaxed each glass's atoms and volume at 0 K. Springs kept the hot anions from pairing. So fast a quench leaves more disorder than a real glass has, and the composition may really crystallise or unmix.", "cell": "Number 6 of 6. One cell's values scatter about the glass's.", "atoms_in_the_cell": {"Hf": 18, "La": 18, "O": 63}, "structure": {"method": "A learned potential's quench, last relaxed in r²SCAN+rVV10 by our DFT code.", "cubic_cell_side_angstrom": 11.305, "positions_angstrom": {"Hf": [[2.19, 3.89, 6.99], [7.94, 6.77, 4.99], [10.13, 6.33, 7.04], [10.16, 9.92, 2.29], [6.36, 5.84, 10.83], [0.21, 8.34, 4.68], [3.8, 9.78, 5.42], [2.72, 0.99, 8.19], [1.46, 10.69, 10.9], [10.71, 1.28, 8.24], [8.78, 1.46, 2.26], [10.15, 7.91, 10.38], [4.49, 9.29, 10.49], [9.5, 9.74, 7.48], [4.06, 4.66, 1.12], [0.48, 5.03, 4.44], [3.51, 6.03, 9.08], [6.6, 3.88, 2.95]], "La": [[0.43, 0.52, 5.08], [8.84, 3.16, 5.56], [7.06, 10.51, 4.48], [6.48, 0.63, 7.98], [1.61, 7.12, 1.65], [5.93, 4.44, 7.03], [6.38, 8.15, 7.83], [4.79, 1.63, 11.24], [5.67, 7.85, 2.16], [8.44, 2.96, 10.48], [0.4, 4.69, 10.02], [3.04, 10.66, 2.42], [7.8, 10.48, 10.94], [0.89, 2.57, 1.83], [9.6, 5.34, 1.75], [1.81, 8.8, 8.04], [3.79, 6.35, 4.86], [4.0, 2.26, 4.48]], "O": [[4.42, 1.44, 9.03], [8.16, 10.83, 2.34], [9.14, 0.12, 8.8], [1.68, 9.78, 4.44], [2.09, 1.35, 3.52], [10.52, 3.6, 0.52], [0.55, 10.42, 1.38], [2.81, 11.02, 6.71], [8.05, 10.63, 6.51], [5.55, 3.96, 10.96], [2.8, 9.1, 0.46], [3.66, 5.39, 7.09], [4.68, 0.02, 4.17], [9.34, 8.9, 0.67], [3.16, 8.13, 6.27], [2.3, 4.19, 4.91], [7.23, 2.64, 7.29], [1.71, 6.74, 9.18], [3.0, 10.47, 9.49], [5.21, 10.49, 0.73], [7.41, 8.2, 3.68], [2.35, 3.92, 0.6], [5.49, 4.14, 4.67], [5.87, 5.94, 8.86], [4.83, 3.04, 2.2], [0.31, 4.94, 6.66], [2.54, 0.8, 0.63], [6.05, 7.9, 11.14], [8.02, 3.29, 1.6], [10.17, 9.88, 4.41], [10.63, 3.44, 3.98], [10.5, 0.83, 2.93], [11.15, 8.12, 6.74], [10.22, 6.47, 4.81], [8.6, 7.91, 6.58], [0.59, 5.11, 2.45], [8.29, 5.54, 10.97], [4.04, 6.12, 11.03], [8.0, 5.13, 3.77], [11.11, 6.55, 0.24], [4.1, 8.0, 8.92], [6.15, 5.55, 1.7], [10.22, 3.06, 8.98], [2.45, 4.14, 8.98], [6.13, 6.68, 5.82], [4.2, 8.69, 3.67], [10.06, 1.54, 6.35], [6.84, 1.26, 10.26], [1.54, 6.85, 4.24], [11.02, 8.12, 2.7], [6.0, 10.0, 9.32], [0.25, 9.23, 9.98], [1.21, 2.08, 7.22], [11.29, 10.68, 7.3], [7.42, 2.02, 3.81], [3.66, 6.11, 2.45], [1.02, 0.85, 9.53], [3.72, 2.54, 6.79], [8.44, 5.28, 6.58], [8.71, 8.79, 9.15], [10.21, 6.38, 8.98], [9.15, 1.02, 0.38], [5.56, 9.81, 6.32]]}}, "density": {"method": "The volume that VASP's r²SCAN+rVV10 gave after the learned potential's quench.", "known_error": "It was 4% from the measured density (root mean square) in 45 oxide glasses and dense films.", "g_per_cm3": 7.72}, "thermal_conductivity": {"method": "Calculated by the harmonic theory of Allen and Feldman, in r²SCAN+rVV10 without spin, by our plane-wave PAW DFT code. That relaxed the cell's atoms again at its volume, to 0.003 eV/Å, and found its force constants by perturbation theory, at 500 eV and Γ. They were interpolated to 4×4×4 wavevectors, with the long-ranged forces of the Born charges. A mode's diffusivity sums its couplings to the others by the heat flux, and we gave that sum's delta function a Gaussian's standard deviation of 0.96 meV, which is four spacings of the lower half of the modes. The modes have Bose–Einstein statistics, and the structure is frozen at every temperature. Anharmonicity, the long free paths of sound waves, any electrons' heat and a film's interfaces are left out.", "known_error": "It usually reads low, and it failed its check on films. For about 55 bulk oxide glasses at room temperature, it gave a median 0.8 of the measured value, and 0.65 to 1.1 for eight in ten. About a quarter of those were measured as diffusivities, which we multiplied by our own heat capacities. For 19 oxide and nitride films the median was 0.8 too, but that range was 0.5 to 1.6, and it predicted the changes between one laboratory's films no better than assuming none. In–Zn and In–Ga–Zn oxides read 0.45 to 0.75, and no oxide of Hf or Zr could be checked. Other temperatures are nearly unchecked, and the cold values can be much lower still, as Si₃N₄'s was at 100 K.", "cautions": ["Some of these results are doubtful; see the notes after them."], "at_300_k_w_per_m_k": 0.741, "along_x_y_and_z_at_300_k_w_per_m_k": [0.712, 0.743, 0.766], "by_temperature_w_per_m_k": {"100 K": 0.403, "150 K": 0.536, "200 K": 0.631, "250 K": 0.696, "300 K": 0.741, "400 K": 0.795, "500 K": 0.824, "600 K": 0.841}, "notes_on_the_results": {"cautions": ["In this cell, the Bragg reflections are near or over our limit for a glass, so there may be some crystalline order."]}}, "dielectric_response": {"method": "Perturbation theory in r²SCAN+rVV10 by our DFT code, on a shifted 2×2×2 mesh, with the ions' part from the harmonic modes at Γ. One soft mode can dominate that part in a cell.", "known_error": "These weren't themselves checked against measurements. In 356 oxide cells both constants were a median 2% above those of a method in VASP, whose static constant erred by about 25% against measured oxides. That one was 1.6 to 1.8 times too high for five of nine films with much La or Zr, and only 0.4 to 0.6 of the four highest measured constants, those of Nb₂O₅, SrTa₂O₆, LaLuO₃ and a bismuth borate.", "electronic_dielectric_constant": 4.25, "static_dielectric_constant": 25.8, "mean_born_charges_e": {"Hf": 4.78, "La": 4.2, "O": -2.57}}, "notes_on_the_results": {"remarks": ["1 of the 6 melts showed Bragg peaks at first, and ended amorphous only when cooled again, faster."]}, "run_times": ["r²SCAN+rVV10 relaxation, perturbation theory with a field and Allen–Feldman sums in our DFT code (99 atoms): 981 s on 16 vCPUs (AMD EPYC)."]}